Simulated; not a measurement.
{"material": "amorphous In₇₈Zn₁₃Sn₉ oxide", "nominal_atomic_percent": {"In": 31.45, "O": 59.68, "Sn": 3.63, "Zn": 5.24}, "how_its_cells_were_made": "The learned potential PET-MAD-S 1.6 cooled 6 melts of about 102 atoms (starting temperature 3300 to 3700 K) at 72 to 230 K/ps, with its pressure corrected to DFT's, to 45% of their starting temperature, and then to 300 K in a few ps. VASP, in r²SCAN+rVV10 without spin, then relaxed each glass's atoms and volume at 0 K. Springs kept the hot anions from pairing. So fast a quench leaves more disorder than a real glass has, and the composition may really crystallise or unmix.", "cell": "Number 3 of 6. One cell's values scatter about the glass's.", "atoms_in_the_cell": {"In": 32, "O": 61, "Sn": 4, "Zn": 5}, "structure": {"method": "A learned potential's quench, last relaxed in r²SCAN+rVV10 by our DFT code.", "cubic_cell_side_angstrom": 11.005, "positions_angstrom": {"In": [[10.85, 1.39, 10.21], [7.83, 1.6, 0.09], [3.59, 6.88, 9.88], [9.46, 1.95, 2.73], [7.36, 4.47, 3.03], [5.1, 9.83, 7.09], [8.09, 11.0, 7.99], [9.22, 4.75, 0.38], [2.49, 1.12, 7.06], [5.07, 1.78, 9.16], [10.36, 6.21, 8.61], [8.11, 5.5, 5.99], [8.56, 7.63, 3.09], [10.62, 4.97, 3.84], [7.21, 7.19, 8.68], [2.25, 3.67, 9.32], [0.36, 7.72, 0.45], [2.04, 5.69, 6.5], [2.53, 1.35, 0.96], [1.58, 4.48, 1.3], [4.94, 4.48, 7.51], [4.8, 3.71, 0.49], [5.61, 10.88, 1.53], [2.08, 8.88, 6.44], [7.82, 3.65, 8.68], [4.2, 3.78, 3.99], [1.43, 2.09, 4.0], [0.56, 9.88, 2.92], [5.18, 6.81, 5.22], [9.99, 8.18, 5.93], [10.03, 0.15, 5.41], [2.81, 7.16, 3.03]], "O": [[9.64, 9.93, 7.05], [1.11, 2.8, 0.16], [9.71, 6.56, 4.72], [5.5, 10.79, 3.49], [5.77, 3.86, 9.44], [9.26, 2.97, 10.07], [3.99, 4.97, 5.67], [6.66, 0.41, 6.34], [0.52, 9.44, 5.02], [0.68, 7.3, 7.04], [3.32, 3.28, 2.14], [2.38, 0.42, 2.79], [3.34, 10.51, 5.9], [9.36, 4.44, 7.38], [9.07, 5.71, 2.25], [1.48, 10.99, 10.74], [8.81, 7.08, 7.32], [4.61, 6.07, 3.23], [0.89, 2.08, 8.44], [10.86, 0.66, 3.55], [9.13, 1.76, 6.75], [6.79, 3.56, 6.79], [4.34, 10.19, 10.97], [8.27, 3.2, 1.58], [9.95, 8.8, 1.71], [0.79, 4.7, 8.16], [1.6, 8.45, 2.03], [1.41, 5.67, 2.96], [6.14, 3.05, 4.04], [1.92, 8.13, 10.11], [4.02, 0.18, 8.42], [7.05, 6.15, 4.31], [2.94, 7.38, 5.2], [6.77, 9.33, 8.46], [3.77, 7.36, 1.05], [7.22, 10.45, 0.29], [0.18, 3.25, 2.77], [9.63, 0.83, 0.97], [5.84, 1.83, 0.73], [6.21, 6.17, 7.12], [3.12, 4.96, 10.86], [8.29, 0.94, 4.18], [3.77, 8.55, 8.27], [0.13, 5.63, 0.1], [5.8, 8.73, 5.52], [7.13, 1.52, 9.06], [3.28, 2.1, 4.91], [10.14, 8.01, 9.74], [9.54, 10.85, 9.59], [6.82, 8.22, 2.08], [1.46, 10.21, 8.02], [3.3, 5.6, 8.25], [3.57, 2.27, 10.46], [0.7, 1.52, 5.92], [0.79, 4.2, 5.5], [8.77, 3.74, 4.57], [3.62, 2.8, 7.8], [6.26, 5.01, 1.26], [8.37, 5.6, 9.64], [5.78, 7.32, 10.3], [8.71, 9.22, 4.47]], "Sn": [[2.78, 9.89, 9.6], [5.6, 6.87, 1.44], [10.83, 3.11, 7.0], [7.42, 2.2, 5.46]], "Zn": [[6.96, 10.06, 4.61], [3.86, 0.32, 4.21], [9.11, 9.95, 0.4], [5.95, 9.34, 10.22], [10.75, 9.53, 8.7]]}}, "density": {"method": "The volume that VASP's r²SCAN+rVV10 gave after the learned potential's quench.", "known_error": "It was 4% from the measured density (root mean square) in 45 oxide glasses and dense films.", "g_per_cm3": 6.79}, "thermal_conductivity": {"method": "Calculated by the harmonic theory of Allen and Feldman, in r²SCAN+rVV10 without spin, by our plane-wave PAW DFT code. That relaxed the cell's atoms again at its volume, to 0.003 eV/Å, and found its force constants by perturbation theory, at 500 eV and Γ. They were interpolated to 4×4×4 wavevectors, with the long-ranged forces of the Born charges. A mode's diffusivity sums its couplings to the others by the heat flux, and we gave that sum's delta function a Gaussian's standard deviation of 0.98 meV, which is four spacings of the lower half of the modes. The modes have Bose–Einstein statistics, and the structure is frozen at every temperature. Anharmonicity, the long free paths of sound waves, any electrons' heat and a film's interfaces are left out.", "known_error": "It usually reads low, and it failed its check on films. For about 55 bulk oxide glasses at room temperature, it gave a median 0.8 of the measured value, and 0.65 to 1.1 for eight in ten. About a quarter of those were measured as diffusivities, which we multiplied by our own heat capacities. For 19 oxide and nitride films the median was 0.8 too, but that range was 0.5 to 1.6, and it predicted the changes between one laboratory's films no better than assuming none. In–Zn and In–Ga–Zn oxides read 0.45 to 0.75, and no oxide of Hf or Zr could be checked. Other temperatures are nearly unchecked, and the cold values can be much lower still, as Si₃N₄'s was at 100 K.", "at_300_k_w_per_m_k": 0.846, "along_x_y_and_z_at_300_k_w_per_m_k": [0.836, 0.82, 0.882], "by_temperature_w_per_m_k": {"100 K": 0.47, "150 K": 0.624, "200 K": 0.729, "250 K": 0.799, "300 K": 0.846, "400 K": 0.902, "500 K": 0.931, "600 K": 0.948}}, "dielectric_response": {"method": "Perturbation theory in r²SCAN+rVV10 by our DFT code, on a shifted 2×2×2 mesh, with the ions' part from the harmonic modes at Γ. One soft mode can dominate that part in a cell.", "known_error": "These weren't themselves checked against measurements. In 356 oxide cells both constants were a median 2% above those of a method in VASP, whose static constant erred by about 25% against measured oxides. That one was 1.6 to 1.8 times too high for five of nine films with much La or Zr, and only 0.4 to 0.6 of the four highest measured constants, those of Nb₂O₅, SrTa₂O₆, LaLuO₃ and a bismuth borate.", "electronic_dielectric_constant": 4.49, "static_dielectric_constant": 15.7, "mean_born_charges_e": {"In": 3.26, "O": -2.15, "Sn": 3.95, "Zn": 2.18}}, "notes_on_the_results": {"remarks": ["3 of the 6 melts showed Bragg peaks at first, and ended amorphous only when cooled again, faster."]}, "run_times": ["r²SCAN+rVV10 relaxation, perturbation theory with a field and Allen–Feldman sums in our DFT code (102 atoms): 788 s on 16 vCPUs (AMD EPYC)."]}